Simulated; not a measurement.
{"formula": "In2SeS", "space_group": "P3m1", "property": "dielectric response", "method": {"name": "r²SCAN perturbation theory for the field, and r²SCAN+rVV10 finite displacements for the vibrations, at 0 K", "program": "dft", "known_error": "In our tests against measurements, in r²SCAN, electronic permittivities of main-group and closed-shell compounds were typically 4% too high (65 crystals), and static ones under 20 were 4% off (85, mostly measured at room temperature)."}, "notes": ["In our tests on crystals that have gaps under 1.5 eV and no Pb or Bi, the electronic permittivity was up to 40% off.", "The indices and the reflectance, at normal incidence, hold well below the gap and above the vibrations, and the polarisability is by Clausius and Mossotti's relation. A single permittivity is a mean over directions, and the single index and the reflectance follow from the mean electronic permittivity. The principal indices are listed lowest first, and the birefringence is their spread.", "Tensors have x along a and y in the plane of a and b, and a Born tensor is that of the atom at its site's listed position, with a row for each direction of the field. An element's sites are numbered in the structure's order.", "The listed frequencies are harmonic, at Γ and transverse, with each degenerate set given once. Stability away from Γ wasn't calculated."], "caution": "Some of these results are doubtful; see the notes after them.", "structure": {"cell": {"a": 4.01, "c": 9.244}, "sites": [["In", "1a", 0, 0, 0], ["In", "1b", "1/3", "2/3", 0.4262], ["Se", "1a", 0, 0, 0.5609], ["S", "1b", "1/3", "2/3", 0.1664]], "relaxed_in": "r²SCAN+rVV10", "starting_structure": "a calculated one from the Alexandria database"}, "values": {"static_permittivity": 9.59, "electronic_permittivity": 6.4, "ionic_permittivity": 3.2, "refractive_index": 2.53, "principal_refractive_indices": [2.356, 2.612, 2.612], "birefringence": 0.256, "reflectance_below_the_gap": 0.188, "electronic_polarisability_Å3_per_formula_unit": 19.8, "static_permittivity_tensor": [[11.3, 0, 0], [0, 11.3, 0], [0, 0, 6.16]], "electronic_permittivity_tensor": [[6.82, 0, 0], [0, 6.82, 0], [0, 0, 5.55]], "born_charges_e": [{"site": "In1", "mean": 1.36, "tensor": [[1.55, 0, 0], [0, 1.55, 0], [0, 0, 0.98]]}, {"site": "In2", "mean": 2.31, "tensor": [[2.63, 0, 0], [0, 2.63, 0], [0, 0, 1.67]]}, {"site": "Se", "mean": -1.85, "tensor": [[-2.38, 0, 0], [0, -2.38, 0], [0, 0, -0.78]]}, {"site": "S", "mean": -1.82, "tensor": [[-1.8, 0, 0], [0, -1.8, 0], [0, 0, -1.86]]}], "infrared_active_frequencies_cm-1": [22, 115, 143, 176, 199, 354], "permittivity_that_each_adds": [0.24, 0.06, 1.95, 0.8, 0.01, 0.14], "other_optical_frequencies_cm-1": [], "highest_polar_longitudinal_frequency_cm-1": 367}, "ground_state": {"method": "r²SCAN+rVV10", "program": "dft", "energy_above_hull_meV_per_atom": 159, "magnetic_order": "none"}, "notes_on_the_results": {"notes": ["Of the 3.20 that the ions add to the mean permittivity, 1.95 comes from the vibration at 143 cm⁻¹ (kinetic energy 79% S and 20% In) and 0.80 from that at 176 cm⁻¹ (60% Se and 38% In). The lowest vibration that adds 0.1 or more is at 22 cm⁻¹ (75% In and 16% Se), and adds 0.24. The polar vibrations' mean frequency, weighted by what each adds and taken over inverse squares, is 72 cm⁻¹.", "The lowest optical vibration's kinetic energy is 75% In and 16% Se, and the highest one's 82% S and 18% In.", "In this method a strain lowers the structure's energy, so it is mechanically unstable, and these values are for it undistorted.", "The remaining notes are on the crystal's structure and ground state.", "At its size, the gap in r²SCAN+rVV10 is typically 20 to 40% too narrow, by our tests, and can be under half the real one."]}, "run_times": {"this_property": ["r²SCAN+rVV10 finite-difference Γ-point phonons with their ground state (4 atoms, 144 k-points): 18 s on 16 vCPUs (AMD EPYC).", "r²SCAN DFPT permittivity and Born charges with their ground state (4 atoms, 144 k-points, further k-points of its own for the field's response): 23 s on 4 vCPUs (Intel Xeon 6975P-C).", "Together these used 6.3 vCPU-minutes."]}}